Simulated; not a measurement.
{"formula": "K2LaNb5O15", "space_group": "P4/mbm", "property": "band gap", "method": {"name": "HSE06, without phonons or spin–orbit coupling, but for the values that name the coupling", "program": "dft", "known_error": "In our tests on 25 oxides of early transition metals to which it gave 2 to 4 eV, HSE06 missed the measured gap, mostly an edge of absorption, by 0.4 eV on average, and was usually too wide."}, "notes": ["HSE06's band edges were sought on its k-mesh, at points where the ground state's bands lie at or near their edges, and where its own levels pointed to a narrower gap. So a place that symmetry doesn't fix is usually taken from those bands, and is only rough.", "Coordinates of k are in the reciprocal axes of the conventional cell."], "values": {"band_gap_eV": 3.34, "gap_type": "indirect", "valence_top_at": "near k = (0.33, 0.33, 0.5)", "conduction_bottom_at": "near k = (0.22, 0.22, 0)", "least_direct_gap_eV": 3.7, "least_direct_gap_at": "near k = (0.33, 0.33, 0)", "band_gap_with_spin_orbit_eV": 3.34}, "structure": {"cell": {"a": 12.624, "c": 3.919}, "sites": [["K", "4g", 0.1709, 0.6709, 0], ["La", "2a", 0, 0, 0], ["Nb", "2c", 0, 0.5, 0.5], ["Nb", "8j", 0.0762, 0.2146, 0.5], ["O", "2d", 0, 0.5, 0], ["O", "4h", 0.2839, 0.7839, 0.5], ["O", "8i", 0.0789, 0.1936, 0], ["O", "8j", 0.0016, 0.6571, 0.5], ["O", "8j", 0.0606, 0.8664, 0.5]], "relaxed_in": "r²SCAN", "starting_structure": "a calculated one from the Materials Project"}, "ground_state": {"method": "r²SCAN", "program": "dft", "energy_above_hull_meV_per_atom": 0, "band_gap_eV": 2.43, "magnetic_order": "none"}, "notes_on_the_results": {"notes": ["Spin–orbit coupling doesn't change the gap in r²SCAN on this structure, and so is taken not to change HSE06's."]}, "run_times": {"this_property": ["HSE06 single point with band energies (46 atoms, 20 k-points, bands at 6 k-points): 48 s on 32 vCPUs (AMD EPYC).", "r²SCAN+SOC single point with band energies (46 atoms, 16 k-points, with a search for the band edges over many further k-points): 39 s on 16 vCPUs (AMD EPYC).", "Together these used 36 vCPU-minutes.", "Of these, the runs added for a study of the band edges with spin–orbit coupling (methods run: r²SCAN+SOC) used 10 vCPU-minutes.", "A calculation may also rest on runs that weren't added for it."]}}